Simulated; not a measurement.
{"formula": "Sr2CeNpS6", "space_group": "P2_1/c", "property": "magnetic ordering temperature, exchange couplings and magnons", "method": {"name": "r²SCAN+rVV10 fit to collinear orders' energies, with a classical Monte Carlo", "program": "The DFT code and UppASD 6.0.2", "known_error": "Our tests had too few crystals with such spins to give its error."}, "notes": ["These values belong to the calculated collinear order, which may well not be the real one, and another order would have others.", "The couplings are from the energies of collinear orders, with the relaxed crystal held. 13 runs were made, in cells of up to 40 atoms. The k-meshes have 18 to 36 points.", "The Curie–Weiss temperature is much rougher than an ordering temperature, and can have the wrong sign where couplings compete.", "With the same couplings, quantum spins S would have mean-field and Curie–Weiss temperatures (S + 1)/S times as large as these classical ones.", "The remaining notes are on the crystal's structure and ground state.", "r²SCAN leaves the 4f electron of trivalent Ce at the Fermi level, which can make an insulator a metal. A partly filled 4f shell has several states in r²SCAN, and a calculation can end in one that is up to 0.1 eV per atom above the lowest.", "A partly filled 5f shell has several states in r²SCAN, and a calculation can end in one that is up to 0.1 eV per atom above the lowest, with another gap and another ranking of the magnetic orders.", "The ground state's moments on neptunium are the spins alone, without the orbital moments that spin–orbit coupling brings. The real moments on neptunium, and their order, may be quite different, or they may vanish.", "r²SCAN puts the filled 5f levels of neptunium too high and the empty ones too low, so the real gap may be much wider than r²SCAN's.", "With spin–orbit coupling a gap in r²SCAN+rVV10 is usually too narrow, so it needn't be nearer the real one than the gap without.", "r²SCAN+rVV10 can choose the wrong magnetic order, or give one to a crystal that really has none."], "caution": "Some of these results are doubtful; see the notes after them.", "values": {"curie_temperature_K": null}, "structure": {"cell": {"a": 6.927, "b": 7.467, "c": 12.282, "beta": 124.32}, "sites": [["Sr", "4e", 0.2777, 0.0813, 0.75], ["Ce", "2a", 0, 0, 0], ["Np", "2d", 0.5, 0, 0.5], ["S", "4e", 0.1322, 0.041, 0.2517], ["S", "4e", 0.2511, 0.6918, 0.0622], ["S", "4e", 0.377, 0.195, 0.0624]], "relaxed_in": "r²SCAN+rVV10", "starting_structure": "a calculated one from the Alexandria database"}, "ground_state": {"method": "r²SCAN+rVV10", "program": "dft", "energy_above_hull_meV_per_atom": 45, "magnetic_order": "ferromagnetic", "kind_of_order_is_decided_in_this_method": false}, "notes_on_the_results": {"notes": ["The fit is too poor for any of the figures below to be given as a value. Such a misfit comes from couplings of more than two spins, from orbitals that are filled differently in different orders, or from longer couplings than could be fitted.", "They are fitted to E = −Σ J e·e over pairs of unit vectors, so a positive J favours parallel spins. There are 4 couplings, out to 7.5 Å, which take in those of longer bonds. Of the couplings, 2 are too small to tell from none, and taken as none. The fit misses the energies by 0.20 meV per spin, where those energies span 1.1 meV per spin. The spins are Np 3.0 μB, by the orders' net moments. Spin–orbit coupling is left out, and the functional describes the f moments of Np badly, so what follows may be far from the truth.", "The chief couplings in meV, each with the first atom's number of such neighbours: Np–Np +0.24 (2 at 6.93 Å), +0.09 (4 at 7.19 Å).", "All of one atom's couplings add up to: Np +0.84 meV.", "In the model this order is stable against every small turn, so no spiral, canting or other order lies lower.", "In a classical Monte Carlo (UppASD) it orders at 2.2 K, against 3.3 K in mean field. The Curie–Weiss temperature is +3.3 K for these classical spins.", "Magnons, by UppASD's linear spin-wave theory without anisotropy: their band is 1.1 meV wide, and the stiffness D of ħω = Dq² is 3.4 meV Å², the geometric mean of three principal values that run from 1.7 to 9.8. That is an exchange stiffness A of 0.02 pJ/m.", "The remaining notes are on the crystal's structure and ground state.", "The magnetic order is undecided, since the lowest states are too close to rank with confidence.", "The gap depends on the order: in r²SCAN+rVV10 and on the same k-points, another state, with opposed spins and no net moment, has a gap that is 0.15 eV wider.", "Its Ce comes out tetravalent, with no moment, which is doubtful in a compound without N, O, F or Cl: in our tests Ce was trivalent in all 30 such compounds that had a gap and a measured structure, though most of their formulas ask for that. So the real crystal, if it exists, may have moments on Ce, and then a narrower gap or none, whatever the method's usual error."]}, "run_times": {"this_property": ["r²SCAN+rVV10 single point, 13 runs (spin-polarised): from 58 s (20 atoms, 36 k-points) to 11 min (40 atoms, 24 k-points) on 16 vCPUs, summing to 51 min.", "UppASD, classical Heisenberg Monte Carlo temperature scan with the model's ground state and spin waves (2 spins and 6 couplings per cell, supercells of some thousands of spins): 17 s on 16 vCPUs (Intel Xeon).", "Together these used 14 vCPU-hours."]}}